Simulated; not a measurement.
{"material": "amorphous Zr₆₄Hf₃₆ oxide", "family": "amorphous high-κ oxides", "design": {"base": "Zr", "second": "Hf", "second_percent": 36, "third": null, "third_percent": 0, "fourth": null, "fourth_percent": 0, "nitrogen": 0}, "nominal_atomic_percent": {"Hf": 12.0, "O": 66.67, "Zr": 21.33}, "method": "One cell of this glass, which learned potentials quenched from the melt and DFT then relaxed. One cell's values scatter about the glass's. Springs kept the hot anions from pairing. So fast a quench leaves more disorder than a real glass has, and the composition may really crystallise or unmix. VASP then calculated the cells in r²SCAN+rVV10 at one k-point, without spin. A cell counts as relaxed if no force is over 0.15 eV/Å. A learned potential proposes how the ions follow a strain or a field, and directions in which it slides are pinned. That can leave one cell's modulus a fifth too high. The moduli are Voigt's averages, an upper bound. Neighbours are counted within 1.32 times the cation's usual distance to its three nearest anions, and their means are over the cations. The mean bond length averages each kind of bond's median. The formation energy is from the elements' crystals and molecules, whose runs had their own cutoff and k-meshes, with no correction. The electrons' responses are plain r²SCAN's. The spectrum is of independent electrons on a finer mesh, with the empty bands raised by HSE06's shift. Tauc's line is fitted where α is 30,000 to 200,000 per cm, and no gap is given where it ends well below the cells' lowest transitions. The index is at 633 nm, from ε∞ in a finite field, with that spectrum's dispersion.", "check_against_measurements": {"summary": "Against measurements on dense films and bulk glasses of oxides and oxynitrides, this method's mean error, and its root-mean-square error in a change, were: density 1% low and 5% (45 cases); Young's modulus 18% low and 21% (29 cases); index 1% high and 3% (34 cases); dielectric constant κ 3% low and 37% (76 cases); Tauc gap 13% low and 23% (31 cases, and 1 with no value). Over amorphous materials of all sorts, they were 1% high and 2% for 50 bond lengths, and 1% high and 13% for 53 coordination numbers. No formation energy or thermal conductivity was compared.", "properties": {"density": {"bar": "met", "least_change_taken_as_resolved": "12%"}, "Young's modulus": {"bar": "missed, with an error in a change of 21% (23% among films), against a bar of 11% and 64% for predicting no change", "least_change_taken_as_resolved": "26%"}, "refractive index": {"bar": "missed, with an error in a change of 4.1% among films, against a bar of 3.5% and 19% for predicting no change", "least_change_taken_as_resolved": "7%"}, "dielectric constant κ": {"bar": "missed, with an error in a change of 37% (45% among films), against a bar of 15% and 90% for predicting no change", "least_change_taken_as_resolved": "57%"}, "Tauc gap": {"bar": "missed, with an error in a change of 23%, against a bar of 9% and 39% for predicting no change", "least_change_taken_as_resolved": "26%"}, "mean bond length": {"bar": "missed, with an error in a change of 2.7% among films, against a bar of 2% and 22% for predicting no change", "least_change_taken_as_resolved": "4%"}, "mean coordination number": {"bar": "missed, with an error in a change of 13% (15% among films), against a bar of 10% and 69% for predicting no change", "least_change_taken_as_resolved": "17%"}}}, "known_limit": "In the comparison with measurements, five of nine films with much La or Zr had a calculated κ of 1.6 to 1.8 times the measured one, though two of LaLuO₃ had a third too little. So a rise in κ that comes from adding either may not be real.", "atoms_in_the_cell": {"Hf": 12, "O": 66, "Zr": 21}, "density_g_per_cm3": 6.99, "mean_coordination": 6.545, "mean_bond_length_angstrom": 2.115, "formation_energy_ev_per_atom": -3.702, "failures": ["It gave no elastic constants. They came out unstable, which this method's noise can cause."], "structure_from_the_learned_potential": {"cubic_cell_side_angstrom": 10.718, "positions_angstrom": {"Hf": [[1.623, 1.128, 10.347], [1.135, 6.306, 1.952], [4.5, 7.229, 8.134], [6.905, 4.528, 8.995], [1.927, 0.302, 2.905], [0.002, 7.427, 4.768], [0.697, 2.814, 6.907], [3.445, 3.438, 1.617], [8.504, 6.056, 0.714], [6.252, 8.18, 5.112], [3.415, 2.095, 5.714], [3.334, 7.763, 3.974]], "O": [[8.541, 9.636, 8.901], [10.683, 7.698, 8.683], [3.464, 9.602, 2.381], [7.928, 5.938, 7.83], [2.628, 3.45, 7.349], [6.068, 10.332, 1.227], [9.73, 7.599, 1.642], [1.649, 7.625, 6.078], [5.791, 10.572, 9.397], [8.008, 1.672, 9.486], [3.601, 1.2, 3.883], [0.21, 2.123, 8.754], [3.271, 6.889, 1.937], [7.639, 8.922, 6.346], [5.11, 5.258, 8.234], [0.287, 4.581, 8.11], [1.311, 7.714, 0.336], [9.924, 6.405, 6.351], [1.578, 10.026, 4.697], [4.566, 9.326, 4.658], [2.764, 6.154, 8.641], [10.527, 0.793, 6.504], [8.659, 4.418, 10.098], [2.407, 0.83, 7.01], [7.03, 6.279, 5.231], [7.991, 0.848, 6.592], [0.891, 10.343, 1.228], [10.201, 9.012, 6.429], [7.267, 5.147, 2.076], [7.008, 7.756, 1.397], [4.19, 4.788, 0.357], [6.89, 9.596, 3.777], [7.518, 3.52, 7.254], [9.064, 8.303, 4.215], [10.661, 2.151, 0.456], [6.352, 8.003, 8.453], [10.625, 5.72, 3.658], [1.662, 2.866, 5.071], [7.176, 3.829, 4.722], [8.566, 7.588, 10.035], [2.914, 10.194, 10.072], [3.304, 9.047, 7.705], [6.58, 5.876, 10.487], [5.005, 1.113, 6.74], [10.525, 5.333, 0.74], [3.214, 5.875, 4.596], [1.37, 7.832, 3.303], [1.819, 4.362, 2.465], [10.025, 3.695, 5.663], [9.227, 10.704, 3.427], [0.518, 1.685, 3.111], [5.262, 2.29, 1.59], [2.018, 3.616, 10.403], [0.309, 10.422, 9.313], [4.929, 4.451, 2.897], [3.358, 1.778, 9.322], [8.906, 10.092, 0.81], [4.779, 7.155, 6.162], [9.147, 3.094, 2.946], [4.832, 3.486, 5.706], [2.639, 1.583, 1.379], [7.72, 1.912, 1.365], [5.304, 7.088, 3.468], [4.716, 7.886, 10.481], [6.396, 1.506, 4.032], [5.597, 3.03, 9.519]], "Zr": [[6.928, 3.221, 2.752], [1.418, 9.811, 6.615], [10.651, 3.85, 10.051], [3.048, 8.678, 0.624], [6.7, 8.818, 10.253], [9.287, 0.716, 8.406], [9.581, 1.276, 1.885], [3.639, 3.915, 9.073], [6.328, 1.428, 10.674], [8.351, 8.971, 2.417], [8.379, 4.968, 6.06], [5.083, 5.303, 4.813], [1.049, 6.425, 7.684], [0.225, 3.627, 3.756], [4.067, 0.125, 8.353], [5.37, 6.149, 1.454], [6.593, 2.189, 5.98], [8.979, 10.259, 5.381], [10.339, 8.88, 10.504], [5.268, 0.002, 3.115], [8.649, 7.839, 7.819]]}}, "structure_relaxed_by_dft": {"cubic_cell_side_angstrom": 10.67, "positions_angstrom": {"Hf": [[1.627, 1.13, 10.284], [1.153, 6.292, 1.945], [4.484, 7.187, 8.111], [6.902, 4.511, 8.969], [1.893, 0.265, 2.898], [10.65, 7.431, 4.716], [0.69, 2.795, 6.87], [3.427, 3.387, 1.634], [8.472, 6.038, 0.736], [6.224, 8.162, 5.077], [3.389, 2.071, 5.692], [3.3, 7.755, 4.032]], "O": [[8.522, 9.589, 8.855], [0.017, 7.688, 8.603], [3.457, 9.569, 2.377], [7.946, 5.898, 7.825], [2.612, 3.438, 7.312], [6.067, 10.243, 1.216], [9.702, 7.584, 1.64], [1.652, 7.606, 6.008], [5.782, 10.497, 9.344], [7.968, 1.684, 9.452], [3.557, 1.232, 3.838], [0.206, 2.114, 8.715], [3.259, 6.865, 1.934], [7.584, 8.908, 6.333], [5.111, 5.23, 8.157], [0.258, 4.56, 8.069], [1.318, 7.666, 0.318], [9.898, 6.381, 6.302], [1.59, 9.996, 4.724], [4.55, 9.332, 4.651], [2.76, 6.097, 8.61], [10.46, 0.788, 6.48], [8.616, 4.389, 10.1], [2.377, 0.832, 7.009], [6.967, 6.259, 5.277], [7.941, 0.854, 6.581], [0.877, 10.268, 1.2], [10.127, 8.958, 6.356], [7.225, 5.126, 2.078], [6.977, 7.703, 1.393], [4.174, 4.742, 0.367], [6.868, 9.607, 3.776], [7.511, 3.496, 7.244], [8.936, 8.235, 4.194], [10.603, 2.122, 0.435], [6.346, 7.939, 8.375], [10.59, 5.715, 3.631], [1.651, 2.856, 5.042], [7.142, 3.833, 4.716], [8.56, 7.537, 9.977], [2.912, 10.149, 10.028], [3.269, 8.985, 7.693], [6.552, 5.878, 10.435], [4.977, 1.1, 6.711], [10.494, 5.323, 0.742], [3.167, 5.836, 4.575], [1.363, 7.853, 3.274], [1.815, 4.34, 2.441], [9.976, 3.667, 5.628], [9.236, 10.633, 3.396], [0.519, 1.686, 3.076], [5.214, 2.195, 1.629], [2.011, 3.569, 10.367], [0.348, 10.361, 9.206], [4.897, 4.408, 2.896], [3.384, 1.771, 9.29], [8.864, 10.059, 0.774], [4.698, 7.163, 6.107], [9.093, 3.094, 2.926], [4.796, 3.465, 5.683], [2.603, 1.547, 1.369], [7.668, 1.902, 1.361], [5.271, 7.068, 3.468], [4.682, 7.831, 10.373], [6.39, 1.501, 4.035], [5.586, 3.031, 9.497]], "Zr": [[6.893, 3.204, 2.763], [1.38, 9.756, 6.657], [10.605, 3.84, 10.009], [3.049, 8.63, 0.622], [6.687, 8.743, 10.182], [9.242, 0.727, 8.359], [9.528, 1.272, 1.862], [3.637, 3.904, 9.037], [6.292, 1.409, 10.62], [8.292, 8.947, 2.388], [8.354, 4.945, 6.041], [5.046, 5.294, 4.822], [1.066, 6.38, 7.615], [0.23, 3.615, 3.73], [4.056, 0.11, 8.31], [5.337, 6.105, 1.466], [6.552, 2.196, 5.971], [8.893, 10.223, 5.339], [10.31, 8.844, 10.444], [5.235, 0.039, 3.072], [8.627, 7.806, 7.76]]}}, "run_times": ["melt and quench on the learned potential PET-MAD-S 1.6 (with VASP's single points, to correct its pressure), 6 runs (99 to 102 atoms): 7,569 to 9,077 s each on 4 vCPUs (AMD EPYC).", "r²SCAN+rVV10 relaxation in VASP, 6 runs (99 to 102 atoms): 286 to 651 s each on 16 vCPUs (AMD EPYC, Intel Xeon).", "r²SCAN response to a field in VASP, 4 runs (99 to 102 atoms): 992 to 2,380 s each on 16 vCPUs (AMD EPYC, Intel Xeon).", "r²SCAN+rVV10 force constants in VASP, 4 runs (99 to 102 atoms): 413 to 962 s each on 16 vCPUs (AMD EPYC, Intel Xeon).", "r²SCAN+rVV10 elastic constants in VASP, 5 runs (99 to 102 atoms): 811 to 1,618 s each on 16 vCPUs (AMD EPYC, Intel Xeon).", "HSE06 levels in VASP, 4 runs (99 to 102 atoms): 252 to 355 s each on 16 vCPUs (AMD EPYC).", "r²SCAN optical spectrum in VASP, 4 runs (99 to 102 atoms): 704 to 1,139 s each on 16 vCPUs (AMD EPYC, Intel Xeon).", "r²SCAN+rVV10 elastic constants in VASP, with no result: 866 s on 16 vCPUs (Intel Xeon)."]}